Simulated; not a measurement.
{"formula": "CrRh3Ir2", "space_group": "P2_1/m", "property": "orbital make-up of the electronic states", "method": {"name": "r²SCAN, with Löwdin's projections of the states", "program": "our DFT code", "known_error": "In our tests on 61 crystals, our DFT code and VASP agreed within 0.05 eV on a centre and 1 point on a share nine times in ten, but another choice of orbitals often changes a share by 10 to 60% of itself, and typically moves a centre by 0.1 eV, or by 0.3 for an early metal's d and 0.7 for a metal's p."}, "notes": ["Our DFT code projects the states on free atoms' orbitals, made orthogonal by Löwdin's method, and our own script averages over energy, so counts and shares are approximate.", "A shell's centre is the mean energy of the middle 80% of its filled states, over all its element's atoms, and its marks are the means around their 10% and 90% points. Its count includes its share of the bonds, so a formally empty shell has one too.", "Energies are from the Fermi level, and states are counted down to −12 eV, or −17 for Cr 3d. A shell may have gaps between its marks, so its centre is a mean and needn't be a level. Weight in a distant band can pull a mark far out, and the centre too.", "Densities of states are of both spins, and are converged to about 5%, except beside narrow peaks and in dips. Those at the Fermi level are averaged over about 0.1 eV, so beside a steep edge they take in its tail.", "The rest of the states lies in shells that aren't named, such as most elements' outer s, or in no orbital, as between the atoms. Most metals' empty p shells aren't projected on, so their neighbours' counts and shares take in part of that weight.", "These states are calculated without spin–orbit coupling, which would split Ir 5d.", "The remaining notes are on the crystal's structure and ground state.", "r²SCAN puts the magnetic metals Cr, Fe and Co too low in energy beside many of their compounds, so one that has been made can seem unstable, most of all where that element is among its competing phases.", "r²SCAN can give a metal moments that are too large, or that the real one lacks, and can choose the wrong order."], "values": {"filled_shells": {"Cr 3d": {"electrons_per_atom": 4.9, "centre_eV": -2.3, "lower_mark_eV": -5.2, "upper_mark_eV": -0.5}, "Rh 4d": {"electrons_per_atom": 8.2, "centre_eV": -3.19, "lower_mark_eV": -5.8, "upper_mark_eV": -0.8}, "Ir 5d": {"electrons_per_atom": 7.8, "centre_eV": -3.55, "lower_mark_eV": -5.9, "upper_mark_eV": -0.8}}, "states_at_the_fermi_level_per_eV_per_atom": 0.94, "mean_states_per_eV_per_atom_in_ranges_from_the_fermi_level": {"−1.5 to 0 eV": 1.18, "−0.3 to 0 eV": 1.03, "0 to 0.3 eV": 0.84, "0 to 1.5 eV": 0.95}, "shares_at_the_fermi_level_percent": {"Rh 4d": 45, "Ir 5d": 32, "Cr 3d": 16, "the rest": 7}, "states_at_the_fermi_level_per_eV_per_atom_of_its_element": {"Cr 3d": 0.9, "Rh 4d": 0.84, "Ir 5d": 0.9}}, "structure": {"cell": {"a": 5.365, "b": 3.807, "c": 8.079, "beta": 90.19}, "sites": [["Cr", "2e", 0.1269, 0.25, 0.2466], ["Rh", "2e", 0.1253, 0.25, 0.5815], ["Rh", "2e", 0.6273, 0.25, 0.2524], ["Rh", "2e", 0.6285, 0.25, 0.9117], ["Ir", "2e", 0.1249, 0.25, 0.92], ["Ir", "2e", 0.6285, 0.25, 0.5854]], "relaxed_in": "r²SCAN", "starting_structure": "a calculated one from the Alexandria database"}, "ground_state": {"method": "r²SCAN", "program": "our DFT code", "energy_above_hull_meV_per_atom": 39, "magnetic_order": "ferromagnetic"}, "notes_on_the_results": {"notes": ["Within 1.5 eV of the Fermi level the density of states, per eV and atom and averaged over about 0.1 eV, is highest (1.37) at −1.00 eV. Within 1.5 eV of the Fermi level it is lowest (0.59) at the upper end of that range."]}, "run_times": {"this_property": ["Our DFT code, r²SCAN single point with density of states (12 atoms, 315 k-points, 1,632-point k-mesh for the density of states, spin-polarised): 3.7 min on 16 vCPUs (Intel Xeon)."]}}